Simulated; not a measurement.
{"formula": "Sr2ZnP2", "space_group": "Ibam", "property": "point defect", "of": {"defect": "Li on Zn's site"}, "method": {"name": "DD-RSH-CAM supercell at one k-point, with the atoms held where r²SCAN+rVV10 left them after a search in PBEsol, and corrected for its size", "program": "VASP 6.6.1, with our DFT code for the band gap and the permittivities, and pydefect 0.10.1 for the correction", "known_error": "Four deep acceptors' levels were 0.4 to 1.2 eV deeper than measured."}, "notes": ["Charges from +1 to −1 were calculated, in a supercell of 50 atoms whose images lie 11.6 Å apart. There, at one mean-value k-point, away from Γ, VASP relaxed seven defect structures with PBEsol, and then, with r²SCAN+rVV10, the best at each charge that the defect held. A relaxation stops, often at its first step in the second functional, once it is predicted to gain under 4 meV more in the first or 8 meV in the second, and that gain is counted. One that runs out of steps may have up to 50 meV left. The size correction (after Kumagai and Oba) uses a static permittivity of 14 to 21 by axis.", "Only the nearest neighbours are listed, so longer bonds may be left out.", "A shallow level's depth isn't the hybrid's own, since the model takes its mass and permittivity from the study in r²SCAN."], "caution": "Some of these results are doubtful; see the notes after them.", "structure": {"cell": {"a": 6.443, "b": 12.456, "c": 6.173}, "sites": [["Sr", "8j", 0.1912, 0.3594, 0], ["Zn", "4a", 0, 0, 0.25], ["P", "8j", 0.2089, 0.1109, 0]], "relaxed_in": "r²SCAN+rVV10", "starting_structure": "a calculated one from the Open Quantum Materials Database"}, "values": {"host_band_gap_eV": 1.62, "stable_charges": [0, -1], "transition_levels": [{"charges": "0/-1", "above_valence_band_eV": 0.02, "below_conduction_band_eV": 1.59, "kind": "shallow acceptor"}]}, "ground_state": {"method": "r²SCAN+rVV10", "program": "our DFT code", "energy_above_hull_meV_per_atom": 0, "magnetic_order": "none"}, "notes_on_the_results": {"notes": ["VASP then ran DD-RSH-CAM on two of the defect's structures and on the perfect cell, with the atoms held. Those are the states that were stable in r²SCAN or might become so, and the hybrid hasn't tested any other charge. The valence-band top is the perfect cell's highest level, moved by r²SCAN's step from its k-point to the true top, and the gap of 1.6 eV is DD-RSH-CAM's by our DFT code. DD-RSH-CAM's share of exact exchange falls from 100% at short range to 13% at long range, which is the inverse of the crystal's electronic permittivity, and is half way between at 0.4 Å.", "As the Fermi level rises through the gap, the defect's charge goes from 0 to −1. (0/−1) is shallow: no deeper state of its hole was found, and a hydrogen-like model with a calculated band mass of 0.54 free-electron masses binds it by roughly 0.024 eV. No positive state was found to be stable in the gap.", "Counting from the valence-band top, the study from r²SCAN+rVV10's energies, in HSE06's gap of 1.4 eV, has (0/−1) shallow, about 0.024 eV from the valence-band top by a hydrogen-like model.", "At a charge of −1, it has 4 P at 2.56 Å, 4 Sr at 3.00 Å and 2 Zn at 3.04 Å, where Zn had 4 P at 2.47 Å, 4 Sr at 3.07 Å and 2 Zn at 3.09 Å.", "In DD-RSH-CAM some of the charge is in a band at a charge of 0, so that state is left out.", "These further numbers aren't settled. A state at a charge of 0 isn't counted, since some of the charge is in a band. If it is counted, then by DD-RSH-CAM's own states, at 0 and −1, (0/−1) lies 0.12 eV above the valence-band top. The energy of so spread a hole depends on the cell. At its one k-point, the perfect crystal's highest filled level lies 0.21 eV below the valence-band top, and the hole gains up to 0.21 eV by exchange with itself.", "The remaining notes are on the crystal's structure and ground state.", "At its size, the gap in r²SCAN+rVV10 is typically 20 to 40% too narrow, by our tests, and can be under half the real one."]}, "run_times": {"this_property": ["Our DFT code, r²SCAN DFPT permittivity and Born charges with their ground state (10 atoms, 96 k-points, further k-points of its own for the field's response): 22 s on 16 vCPUs (AMD EPYC).", "Our DFT code, RPA@r²SCAN dielectric matrix at one q-point with its ground state (10 atoms, 4 k-points, 1,033 empty bands, 150 eV screening cutoff): 28 s on 16 vCPUs (Intel Xeon).", "Our DFT code, DD-RSH-CAM single point (10 atoms, 75 k-points): 58 s on 16 vCPUs (Intel Xeon).", "Our DFT code, DD-RSH-CAM's screened stand-in single point with band energies (10 atoms, 75 k-points, bands at 1 k-point): 54 s on 16 vCPUs (Intel Xeon).", "Our DFT code, r²SCAN single point, 2 runs (10 atoms): 10 s (36 k-points) and 14 s (147 k-points) on 4 vCPUs (AMD EPYC).", "Our DFT code, r²SCAN single point with band energies, 2 runs (10 atoms, 36 k-points): 8 s (bands at 8 k-points) and 21 s (bands at 63 k-points) on 4 vCPUs (AMD EPYC).", "Our DFT code, HSE06 single point with band energies (10 atoms, 75 k-points, bands at 1 k-point): 2.1 min on 16 vCPUs (Intel Xeon).", "Our DFT code, r²SCAN single point with band energies (10 atoms, 75 k-points, bands at 4 k-points): 10 s on 4 vCPUs (Intel Xeon).", "Our DFT code, r²SCAN DFPT Γ-point phonons, permittivity and Born charges with their ground state (10 atoms, 96 k-points, further k-points of its own for the field's response): 40 s on 16 vCPUs (Intel Xeon).", "pydefect, finite-size charge corrections, 7 runs: 1 to 2 s each on 4 vCPUs (AMD EPYC), summing to 8 s.", "Its runs, timed or not, include those on the perfect crystal, and the semilocal search for the defect's structures."]}}